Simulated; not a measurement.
{"material": "amorphous SiO₂/largely crystalline HfO₂ with an oxide layer of Tl, at 10.9×10¹⁴ cations/cm²", "family": "thinner and thicker dipole layers between amorphous silica and largely crystalline hafnia", "design": {"dopant": "Tl", "codopant": null, "share": 50, "cations": 12}, "added_cations_1e14_per_cm2": {"Tl": 10.88}, "method": "Learned potentials made this structure. NEP89 quenched the two films, and PET-MAD relaxed them, and then, with every mass set to 25 u, melted the middle of the stack at 5000 K, held it at 3200 K for 4.5 ps, cooled it to 1400 K in 9 ps and then to 100 K, and relaxed it. r²SCAN at 500 eV (PAW, Γ point, dipole correction) then relaxed it for up to 12 steps, towards 0.12 eV/Å. Atoms tagged 0 stayed where the potentials put them, and those tagged 2 moved as one body. The undoped stacks' and crystalline oxides' values were calculated beforehand in the DFT code, with the same PAW files. A threshold shift is the vacuum step of a blank, which is the same stack with a layer of HfO₂, less this stack's. The blank's layer has as many cations as this one. What HSE06 adds to the blank is taken from a blank with eight. No cell was tested for whether bonds still join the silica to the hafnia.", "check_against_measurements": "At this dose the method failed its check. With La, Al and Y, mean shifts from the blank were 0.37 V off, where predicting no shift gives 0.29, though the three came out in the measured order. From the stack with no layer, which wasn't the check's zero, they were 0.20 V off. The measured values were interpolated or scaled from other doses, and the other elements and quantities are unchecked at this one. No measured shift was compared for Tl.", "limits": "There is no silicon channel, gate metal or fixed charge, and the layer was put at the interface by hand. The potentials have no explicit long-range electrostatics. PET-MAD's energies favour large dipoles more than r²SCAN's do, so it probably exaggerates differences between layers. The slab's free faces can set its gap. The melt's height is fixed by an assumed volume for each oxide, which the added thickness mostly repeats.", "note": "This is one small glass. Its step scatters from glass to glass by 0.6 to 1.2 V, depending on the layer, so only the mean of many is a prediction. A state's shares are as the DFT code divides it among the atoms, and another division would give other shares.", "zero_of_the_shifts": "The blank only adds HfO₂ to HfO₂, which should shift nothing, yet its vacuum step lies 0.41 ± 0.05 V from that of the stack with no layer, for an unknown cause. So the zero of these shifts is unsure by about that much, and those from the blank were mostly more negative than the measured ones.", "threshold_shift_of_all_cells_V": {"mean": -1.462, "standard_error": 0.076, "cells": 119, "mean_from_the_stack_with_no_layer": -1.042}, "r2SCAN": {"vacuum_step_hafnia_less_silica_eV": -0.335, "slab_gap_eV": 3.065, "highest_filled_state_shares": {"O": 0.61, "Si": 0.0, "Hf": 0.03, "Tl": 0.36}, "lowest_empty_state_shares": {"O": 0.29, "Si": 0.03, "Hf": 0.01, "Tl": 0.68}, "threshold_shift_V": -1.556, "largest_force_left_eV_per_angstrom": 0.212, "dopants": {"Tl": {"effective_coordination_number": 2.49, "oxygen_bond_angstrom": 2.474, "share_of_its_oxygens_on_Si": 0.25, "share_of_its_oxygens_on_Hf": 0.75}}, "Si_O_Si_bridges": 46, "oxygens_on_one_Si": 4, "O_O_bonds": 0}, "structure_from_the_learned_potentials": {"cell_angstrom": [10.5, 10.5, 30.0], "elements": "O Si O O O O O O Si Si O O O Si O O O Si O O Si O O O Si Si O Si Si Si Si O O O O O O Si Si O Si O Si O O O O O Si Si O O O Si O O O Si O O Si O Si O O Si Si O O O O O Hf O O O Hf O O O O O O O O O Hf O Hf O O O O O O O Hf O O O O O Hf O Hf O O O Hf O Hf Hf Hf O O O Hf O Hf Hf O O O Hf Hf O Hf O Hf O O Hf O O O Hf O Hf Hf Hf O Hf O O Tl Tl Tl O O Tl O O Tl O Tl Tl Tl Tl Tl O Tl Tl", "tags": "110000110001111101010001101100011000100010010101110001001001010101101000212111222211222212122122111221111212222212121111211221222122111112122111111111111111111111", "positions_angstrom": [[9.811, 4.425, 11.671], [0.637, 1.359, 9.092], [7.84, 9.416, 5.484], [8.157, 5.403, 7.273], [1.144, 0.239, 5.73], [3.814, 4.537, 5.471], [7.29, 8.771, 9.954], [6.8, 0.885, 9.522], [5.002, 1.686, 6.006], [2.759, 5.348, 6.434], [5.724, 2.92, 5.26], [3.954, 1.521, 11.024], [5.457, 10.413, 12.666], [4.423, 10.492, 11.48], [0.788, 5.376, 9.608], [6.999, 4.611, 11.508], [7.448, 3.324, 8.781], [8.481, 5.27, 11.139], [1.737, 1.59, 7.852], [9.721, 8.801, 14.52], [8.158, 5.497, 5.645], [0.932, 2.723, 5.532], [3.029, 6.828, 5.852], [8.738, 5.27, 9.573], [1.72, 0.403, 11.94], [9.995, 9.21, 8.536], [9.87, 8.515, 9.993], [0.571, 4.119, 10.504], [6.322, 9.556, 6.05], [4.019, 7.942, 6.468], [8.679, 4.283, 8.323], [5.13, 5.66, 9.909], [8.439, 6.845, 11.558], [1.177, 5.092, 6.332], [6.14, 9.698, 7.668], [0.122, 8.522, 5.488], [2.222, 1.818, 12.718], [4.744, 5.787, 8.33], [5.435, 4.437, 5.715], [9.903, 0.354, 8.586], [5.506, 4.35, 10.863], [5.652, 0.36, 5.389], [0.051, 3.935, 6.11], [4.399, 3.909, 12.025], [9.838, 3.474, 7.505], [5.315, 3.137, 9.834], [8.956, 8.503, 7.524], [1.343, 0.621, 10.366], [9.513, 9.962, 13.426], [6.259, 2.264, 8.87], [4.578, 7.365, 7.904], [5.369, 8.294, 5.636], [9.338, 4.465, 5.156], [8.523, 8.362, 10.932], [8.583, 6.984, 5.245], [2.973, 9.179, 6.377], [0.059, 2.721, 9.786], [1.333, 9.26, 6.334], [5.412, 1.902, 7.551], [4.862, 9.74, 10.08], [9.041, 8.372, 5.902], [2.957, 9.848, 11.956], [1.845, 1.586, 6.233], [8.636, 9.371, 12.162], [5.596, 4.886, 7.277], [3.194, 2.774, 11.726], [6.275, 9.854, 9.286], [3.397, 1.702, 5.823], [0.493, 10.356, 12.788], [3.217, 5.222, 8.016], [0.969, 8.95, 7.891], [6.674, 5.241, 5.016], [6.474, 7.769, 24.558], [3.533, 9.582, 17.646], [10.43, 6.031, 24.931], [4.222, 7.67, 19.251], [5.495, 10.366, 17.812], [4.305, 0.796, 19.356], [2.372, 9.527, 24.978], [5.177, 9.518, 24.927], [2.69, 4.271, 23.154], [10.471, 4.282, 22.968], [1.228, 9.469, 21.048], [1.393, 2.545, 21.071], [2.373, 6.021, 24.972], [7.946, 0.772, 23.167], [6.472, 0.77, 24.554], [7.618, 9.523, 24.984], [3.395, 7.662, 16.912], [10.477, 0.774, 22.971], [3.997, 9.426, 21.311], [10.422, 2.534, 24.922], [2.696, 0.772, 23.163], [6.828, 0.827, 19.069], [5.227, 7.764, 22.969], [7.949, 7.776, 23.173], [8.179, 9.665, 19.542], [1.677, 7.782, 19.184], [1.744, 0.742, 19.342], [5.22, 4.268, 22.962], [2.366, 2.526, 24.973], [4.956, 7.505, 15.828], [2.808, 2.518, 19.56], [9.235, 9.532, 21.348], [2.775, 5.991, 19.63], [10.479, 7.788, 22.978], [1.438, 4.294, 19.285], [7.943, 4.278, 23.161], [3.811, 6.021, 23.445], [7.614, 2.523, 24.973], [9.061, 6.026, 23.457], [1.223, 4.275, 24.551], [0.163, 4.298, 20.956], [5.226, 0.765, 22.966], [9.382, 5.937, 21.287], [5.176, 6.014, 24.923], [2.772, 9.506, 19.699], [6.479, 6.08, 20.396], [0.08, 7.723, 20.779], [5.407, 7.74, 20.872], [5.171, 2.522, 24.92], [2.072, 7.922, 15.51], [1.355, 6.066, 21.079], [1.228, 7.776, 24.561], [1.223, 0.775, 24.556], [4.053, 6.061, 21.352], [3.812, 9.522, 23.45], [7.618, 6.02, 24.982], [9.056, 2.527, 23.448], [6.609, 2.765, 20.774], [10.428, 9.534, 24.942], [3.807, 2.522, 23.443], [4.11, 2.467, 21.313], [4.151, 4.278, 19.44], [9.305, 8.001, 19.207], [5.63, 1.001, 20.86], [6.528, 9.459, 20.793], [6.468, 4.271, 24.55], [0.23, 0.818, 20.836], [9.065, 9.527, 23.462], [2.697, 7.774, 23.166], [5.486, 4.395, 20.912], [2.901, 2.683, 17.517], [6.926, 8.966, 17.955], [10.208, 2.747, 13.974], [2.86, 0.916, 15.879], [4.828, 4.079, 16.985], [2.96, 5.82, 17.553], [8.834, 0.8, 13.988], [0.157, 9.354, 16.793], [9.404, 2.611, 21.285], [5.512, 0.699, 16.11], [7.64, 6.54, 17.998], [9.507, 0.631, 19.243], [6.754, 8.973, 14.877], [3.886, 7.567, 13.627], [0.497, 6.866, 14.045], [1.18, 4.272, 16.892], [2.118, 7.166, 10.123], [2.024, 3.731, 11.16], [8.277, 2.77, 18.93], [6.421, 1.792, 13.948]]}, "structure_after_r2SCAN": {"cell_angstrom": [10.5, 10.5, 30.0], "elements": "O Si O O O O O O Si Si O O O Si O O O Si O O Si O O O Si Si O Si Si Si Si O O O O O O Si Si O Si O Si O O O O O Si Si O O O Si O O O Si O O Si O Si O O Si Si O O O O O Hf O O O Hf O O O O O O O O O Hf O Hf O O O O O O O Hf O O O O O Hf O Hf O O O Hf O Hf Hf Hf O O O Hf O Hf Hf O O O Hf Hf O Hf O Hf O O Hf O O O Hf O Hf Hf Hf O Hf O O Tl Tl Tl O O Tl O O Tl O Tl Tl Tl Tl Tl O Tl Tl", "tags": "110000110001111101010001101100011000100010010101110001001001010101101000212111222211222212122122111221111212222212121111211221222122111112122111111111111111111111", "positions_angstrom": [[9.858, 4.408, 11.675], [0.638, 1.37, 9.088], [7.84, 9.416, 5.484], [8.157, 5.403, 7.273], [1.144, 0.239, 5.73], [3.814, 4.537, 5.471], [7.271, 8.766, 9.958], [6.777, 0.877, 9.533], [5.002, 1.686, 6.006], [2.759, 5.348, 6.434], [5.724, 2.92, 5.26], [4.11, 1.475, 11.166], [5.408, 10.054, 12.661], [4.388, 10.38, 11.496], [0.835, 5.378, 9.643], [7.036, 4.586, 11.477], [7.448, 3.324, 8.781], [8.529, 5.244, 11.141], [1.737, 1.59, 7.852], [10.201, 8.479, 14.169], [8.158, 5.497, 5.645], [0.932, 2.723, 5.532], [3.029, 6.828, 5.852], [8.786, 5.253, 9.571], [1.711, 0.474, 11.921], [9.995, 9.21, 8.536], [9.856, 8.513, 9.987], [0.615, 4.098, 10.513], [6.322, 9.556, 6.05], [4.019, 7.942, 6.468], [8.679, 4.283, 8.323], [5.152, 5.652, 9.9], [8.436, 6.825, 11.53], [1.177, 5.092, 6.332], [6.14, 9.698, 7.668], [0.122, 8.522, 5.488], [2.261, 1.846, 12.713], [4.744, 5.787, 8.33], [5.435, 4.437, 5.715], [9.903, 0.354, 8.586], [5.53, 4.345, 10.863], [5.652, 0.36, 5.389], [0.051, 3.935, 6.11], [4.433, 3.918, 12.031], [9.838, 3.474, 7.505], [5.3, 3.136, 9.827], [8.956, 8.503, 7.524], [1.419, 0.666, 10.326], [9.622, 9.762, 13.405], [6.256, 2.262, 8.876], [4.578, 7.365, 7.904], [5.369, 8.294, 5.636], [9.338, 4.465, 5.156], [8.51, 8.344, 10.928], [8.583, 6.984, 5.245], [2.973, 9.179, 6.377], [0.045, 2.726, 9.776], [1.333, 9.26, 6.334], [5.412, 1.902, 7.551], [4.814, 9.718, 10.042], [9.041, 8.372, 5.902], [2.879, 9.84, 11.949], [1.845, 1.586, 6.233], [8.62, 9.344, 12.165], [5.596, 4.886, 7.277], [3.264, 2.752, 11.73], [6.251, 9.846, 9.29], [3.397, 1.702, 5.823], [0.379, 10.579, 12.686], [3.217, 5.222, 8.016], [0.969, 8.95, 7.891], [6.674, 5.241, 5.016], [6.837, 7.621, 24.492], [3.877, 9.441, 17.582], [10.793, 5.883, 24.865], [4.568, 7.514, 19.168], [5.839, 10.223, 17.778], [4.666, 0.647, 19.316], [2.735, 9.379, 24.912], [5.54, 9.37, 24.862], [3.054, 4.123, 23.088], [10.834, 4.134, 22.902], [1.592, 9.327, 20.997], [1.775, 2.406, 21.022], [2.736, 5.873, 24.906], [8.31, 0.624, 23.101], [6.836, 0.622, 24.488], [7.982, 9.375, 24.918], [3.722, 7.526, 16.837], [10.84, 0.626, 22.905], [4.349, 9.257, 21.239], [10.786, 2.386, 24.856], [3.06, 0.624, 23.097], [7.189, 0.673, 19.012], [5.59, 7.616, 22.904], [8.312, 7.628, 23.108], [8.55, 9.502, 19.486], [2.024, 7.627, 19.141], [2.105, 0.606, 19.292], [5.583, 4.12, 22.896], [2.73, 2.378, 24.907], [5.232, 7.427, 15.668], [3.182, 2.369, 19.508], [9.591, 9.391, 21.276], [3.142, 5.834, 19.555], [10.842, 7.64, 22.912], [1.822, 4.13, 19.212], [8.306, 4.13, 23.095], [4.174, 5.873, 23.379], [7.977, 2.375, 24.907], [9.424, 5.878, 23.392], [1.586, 4.127, 24.485], [0.536, 4.141, 20.893], [5.589, 0.617, 22.901], [9.753, 5.785, 21.199], [5.539, 5.866, 24.857], [3.114, 9.357, 19.641], [6.844, 5.945, 20.359], [0.465, 7.565, 20.726], [5.741, 7.604, 20.809], [5.535, 2.374, 24.854], [2.26, 7.822, 15.602], [1.736, 5.901, 21.017], [1.592, 7.628, 24.495], [1.586, 0.627, 24.49], [4.416, 5.91, 21.277], [4.175, 9.374, 23.384], [7.982, 5.872, 24.916], [9.42, 2.379, 23.382], [6.979, 2.628, 20.693], [10.792, 9.386, 24.876], [4.17, 2.374, 23.378], [4.49, 2.338, 21.242], [4.541, 4.132, 19.355], [9.659, 7.829, 19.172], [6.001, 0.864, 20.804], [6.884, 9.3, 20.715], [6.832, 4.123, 24.484], [0.593, 0.676, 20.773], [9.428, 9.379, 23.396], [3.06, 7.626, 23.1], [5.85, 4.246, 20.855], [3.318, 2.508, 17.453], [7.263, 8.8, 17.886], [10.0, 2.471, 14.158], [3.228, 0.763, 15.826], [5.181, 3.983, 16.896], [3.308, 5.676, 17.466], [8.88, 0.344, 14.33], [0.464, 9.15, 16.573], [9.775, 2.458, 21.206], [5.855, 0.52, 16.068], [8.188, 6.15, 18.242], [9.866, 0.47, 19.185], [7.53, 8.316, 15.464], [4.78, 7.65, 13.334], [1.369, 6.927, 13.635], [1.597, 4.076, 16.779], [2.137, 7.172, 10.178], [2.107, 3.65, 11.047], [8.688, 2.58, 18.868], [6.577, 1.362, 13.902]]}, "run_times": ["melt and quench of 2 cells with the learned potential PET-MAD, 64 runs (162 atoms): 2,665 to 5,609 s each on 4 vCPUs (AMD EPYC, Intel Xeon).", "r²SCAN relaxation, 119 runs (162 atoms): 107 to 829 s each on 16 vCPUs (AMD EPYC, Intel Xeon).", "HSE06 single point, 4 runs (162 atoms): 426 to 900 s each on 16 vCPUs (AMD EPYC, Intel Xeon)."]}